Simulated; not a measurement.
{"formula": "Pd5AuIn6", "space_group": "Cmmm", "property": "relaxed structure and formation energy", "method": {"name": "r²SCAN", "program": "dft", "known_error": "On alloys and other crystals with few anions or none in our tests, it missed measured formation enthalpies by 0.05 eV per atom and volumes by 1.5% on average. Its competing phases and elements may have used any of our builds. Put on one zero, their energies agreed within 0.13 meV per atom in nine of ten, but about one magnetic run in fifty ended in another state."}, "notes": ["The values with spin–orbit coupling rest on a further run, with no atom moved. All the others leave it out.", "The hull is built from a list of measured and predicted phases of these elements, in the same method. Most of those were relaxed by a learned potential and then loosely by DFT, which in a few left the potential's cell as it was.", "In our tests the cohesive energies of 22 transition metals missed by 0.4 eV per atom on average, and a compound carries its elements' errors in proportion.", "The states at the Fermi level are averaged over about 0.1 eV.", "A label such as Pd1 counts that element's sites, in the structure's order.", "The formation energy is relative to fcc Pd (ferromagnetic in r²SCAN, unlike the real metal; the moments lower that metal by about 10 meV per Pd atom), fcc Au and tetragonal In."], "structure": {"cell": {"a": 4.655, "b": 14.052, "c": 6.541}, "sites": [["Pd", "2a", 0, 0, 0], ["Pd", "4i", 0, 0.3397, 0], ["Pd", "4j", 0, 0.3298, 0.5], ["Au", "2d", 0, 0, 0.5], ["In", "4l", 0, 0.5, 0.2484], ["In", "8n", 0, 0.1699, 0.2449]], "relaxed_in": "r²SCAN", "before_relaxation": {"source": "a calculated one from the Alexandria database", "space_group": "P2/m", "cell": {"a": 4.713, "b": 6.573, "c": 7.483, "beta": 107.35}, "sites": [["Pd", "1a", 0, 0, 0], ["Pd", "2m", 0.337, 0, 0.6793], ["Pd", "2n", 0.3268, 0.5, 0.6621], ["Au", "1b", 0, 0.5, 0], ["In", "2j", 0.5, 0.2481, 0], ["In", "4o", 0.1727, 0.2453, 0.3407]]}}, "values": {"formation_energy_eV_per_atom": -0.489, "energy_above_hull_meV_per_atom": 37, "cohesive_energy_eV_per_atom": 3.68, "band_gap_eV": 0.0, "states_at_fermi_level_per_eV_per_atom": 0.31, "unenhanced_sommerfeld_coefficient_mJ_per_K2_per_mol_of_atoms": 0.74, "density_g_per_cm3": 11.01, "volume_Å3_per_atom": 17.83, "magnetic_order": "none", "formation_energy_with_spin_orbit_eV_per_atom": -0.488, "band_gap_with_spin_orbit_eV": 0.0, "states_at_fermi_level_with_spin_orbit_per_eV_per_atom": 0.31, "dimensions_of_bonding": 3, "is_polar": false, "nearest_neighbours_Å": {"Pd–In": 2.78, "Au–In": 2.85}, "neighbours": {"Pd1": "8 In (4 at 2.84 and 4 at 2.88 Å), 4 Pd at 3.24 Å and 2 Au at 3.27 Å", "Pd2": "8 In (2 at 2.78, 4 at 2.83 and 2 at 2.87 Å) and 4 Pd (2 at 3.24 and 2 at 3.27 Å)", "Pd3": "8 In (2 at 2.80, 4 at 2.86 and 2 at 2.90 Å), 4 Pd (2 at 3.23 and 2 at 3.27 Å) and 2 Au at 3.34 Å", "Au": "8 In (4 at 2.85 and 4 at 2.91 Å) and 6 Pd (2 at 3.27 and 4 at 3.34 Å)", "In1": "6 Pd (2 at 2.78, 2 at 2.84 and 2 at 2.90 Å), 2 Au at 2.85 Å and 6 In (1 at 3.25, 1 at 3.29 and 4 at 3.33 Å)", "In2": "7 Pd at 2.80 to 2.88 Å, 1 Au at 2.91 Å and 6 In at 3.20 to 3.34 Å"}, "lowest_mixture_of_other_formulas": [{"formula": "Pd2In3", "space_group": "P-3m1", "share_of_atoms": 0.694, "formation_energy_eV_per_atom": -0.556, "structure_is_from": "the Materials Project"}, {"formula": "Pd2AuIn", "space_group": "P4/mmm", "share_of_atoms": 0.278, "formation_energy_eV_per_atom": -0.478, "structure_is_from": "OQMD"}, {"formula": "AuIn", "space_group": "Cmcm", "share_of_atoms": 0.028, "formation_energy_eV_per_atom": -0.28, "structure_is_from": "our own calculations"}], "energy_above_that_mixture_meV_per_atom": 37}, "notes_on_the_results": {"notes": ["DFT reaches this structure both by itself and after a learned potential has taken the relaxation's first steps. No distortion of lower symmetry was looked for, except any that an order of spins or orbitals brings, so the crystal may be unstable against one.", "The crystal's relaxation began in space group P2/m with 12 atoms in the primitive cell, and ended within 0.03 Å of the higher symmetry of space group Cmmm.", "Another structure of this formula, one from Alexandria in space group P2/m, lies 1 meV per atom above the crystal, which counts as a tie, and has nearly the same volume.", "No lower state came from starting with parallel spins."]}, "run_times": {"relaxation_and_ground_state": ["The learned potential PET-MAD, first guess at the structure, which DFT may not use (12 atoms): 10 s on 4 vCPUs (AMD EPYC).", "r²SCAN single point, 3 runs (12 atoms): from 16 s (144 k-points, light settings) to 21 s (54 k-points, spin-polarised) on 4 vCPUs (AMD EPYC), summing to 58 s.", "r²SCAN single point, 2 runs (12 atoms, 144 k-points, spin-polarised, light settings): 11 s each on 16 vCPUs (AMD EPYC).", "r²SCAN relaxation, 3 runs (12 atoms): from 10 s (60 k-points, 4 steps) to 29 s (400 k-points, 5 steps) on 16 vCPUs (AMD EPYC), summing to 64 s.", "r²SCAN single point with band energies (12 atoms, 192 k-points, bands at 320 k-points): 22 s on 16 vCPUs (AMD EPYC).", "r²SCAN single point with density of states (12 atoms, 96 k-points, 768-point k-mesh for the density of states): 20 s on 16 vCPUs (AMD EPYC).", "r²SCAN+SOC single point with density of states (12 atoms, 96 k-points, 768-point k-mesh for the density of states): 58 s on 16 vCPUs (AMD EPYC).", "Together these used 54 vCPU-minutes."]}}